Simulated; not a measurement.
{"formula": "InSn2Bi", "space_group": "Fm-3m", "property": "band gap", "method": {"name": "HSE06, without phonons or spin–orbit coupling", "program": "dft", "known_error": "In our tests HSE06 closed several narrow gaps, of up to 0.3 eV, and an optical one of 0.75 eV. A zero can also be false where the real crystal has a lower symmetry."}, "structure": {"cell": {"a": 7.627}, "sites": [["In", "4a", 0, 0, 0], ["Sn", "8c", 0.25, 0.25, 0.25], ["Bi", "4b", 0.5, 0.5, 0.5]], "relaxed_in": "r²SCAN+rVV10", "starting_structure": "a calculated one from the Alexandria database"}, "values": {"band_gap_eV": 0.0, "band_gap_with_spin_orbit_eV": null}, "ground_state": {"method": "r²SCAN+rVV10", "program": "dft", "energy_above_hull_meV_per_atom": 182, "band_gap_eV": 0.0, "band_gap_with_spin_orbit_eV": 0.0, "magnetic_order": "none"}, "notes_on_the_results": {"notes": ["HSE06 with spin–orbit coupling wasn't run, since so plain a metal would have no gap with it either."]}, "run_times": {"this_property": ["HSE06 single point with band energies (4 atoms, 5×5×5 k-mesh, bands at 6 k-points): 15 s on 16 vCPUs (Intel Xeon)."]}}